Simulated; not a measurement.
{"formula": "C18H28Cl4N4O10S2Zn", "space_group": "P-1", "property": "orbital make-up of the electronic states", "method": {"name": "r²SCAN+rVV10, with Löwdin's projections of the states", "program": "our DFT code", "known_error": "In our tests on 61 crystals, our DFT code and VASP agreed within 0.05 eV on a centre and 1 point on a share nine times in ten, but another choice of orbitals often changes a share by 10 to 60% of itself, and typically moves a centre by 0.1 eV, or by 0.3 for an early metal's d and 0.7 for a metal's p."}, "notes": ["Our DFT code projects the states on free atoms' orbitals, made orthogonal by Löwdin's method, and our own script averages over energy, so counts and shares are approximate.", "A shell's centre is the mean energy of the middle 80% of its filled states, over all its element's atoms, and its marks are the means around their 10% and 90% points. Its count includes its share of the bonds, so a formally empty shell has one too.", "In our tests against measurement (in arXiv:1505.05245 and arXiv:2007.11150), r²SCAN put the d states of Zn and Cd 1.6 to 3.2 eV too high.", "Energies are from the valence-band top, and states are counted down to −12 eV, or −17 for Zn 3d. A shell may have gaps between its marks, so its centre is a mean and needn't be a level. Weight in a distant band can pull a mark far out, and the centre too.", "The shares of the highest filled and the lowest empty state are means over any states that are degenerate with them. Those within 0.3 eV can differ, since a flatter band nearby can outweigh that state.", "The rest of the states lies in shells that aren't named, such as most elements' outer s, or in no orbital, as between the atoms. Most metals' empty p shells aren't projected on, so their neighbours' counts and shares take in part of that weight.", "The remaining notes are on the crystal's structure and ground state.", "The gap in r²SCAN+rVV10 is typically 20 to 30% too narrow, by our tests."], "caution": "Some of these results are doubtful; see the notes after them.", "structure": {"cell": {"a": 7.912, "b": 9.174, "c": 9.801, "alpha": 88.05, "beta": 96.67, "gamma": 108.41}, "sites": [["N", "2i", 0.3102, 0.2811, 0.7056], ["N", "2i", 0.3164, 0.7156, 1.0015], ["H", "2i", 0.1065, 0.7215, 0.1026], ["H", "2i", 0.1219, 0.3961, 0.7188], ["H", "2i", 0.2136, 0.4138, 0.5589], ["H", "2i", 0.1813, 0.517, 0.103], ["H", "2i", 0.3461, 0.5165, 0.7039], ["H", "2i", 0.303, 0.0822, 0.8083], ["H", "2i", 0.2474, 0.4847, 0.943], ["H", "2i", 0.4096, 0.5398, 0.089], ["H", "2i", 0.4353, 0.2835, 0.529], ["H", "2i", 0.4445, 0.2619, 0.0809], ["H", "2i", 0.4949, 0.9073, 0.9177], ["H", "2i", 0.4207, 0.6191, 0.3279], ["H", "2i", 0.499, 0.1759, 0.6687], ["H", "2i", 0.3768, 0.7571, 0.7988], ["Zn", "1a", 0, 0, 0], ["C", "2i", 0.0513, 0.1168, 0.3992], ["C", "2i", 0.0874, 0.8894, 0.5219], ["C", "2i", 0.1404, 0.0073, 0.4255], ["C", "2i", 0.2063, 0.787, 0.0363], ["C", "2i", 0.2426, 0.4094, 0.6704], ["C", "2i", 0.2368, 0.171, 0.7919], ["C", "2i", 0.2872, 0.5553, 0.036], ["C", "2i", 0.4657, 0.2799, 0.6403], ["C", "2i", 0.4432, 0.7836, 0.9033], ["O", "2i", -0.0121, 0.3344, 0.235], ["O", "2i", 0.1039, 0.1646, 0.8518], ["O", "2i", 0.1385, 0.1702, 0.1485], ["O", "2i", 0.2144, 0.9203, 0.9991], ["O", "2i", 0.2967, 0.3578, 0.3249], ["S", "2i", 0.1232, 0.2593, 0.2655], ["Cl", "2i", 0.1939, 0.7515, 0.5321], ["Cl", "2i", 0.3239, 0.0174, 0.3433]], "relaxed_in": "r²SCAN+rVV10", "starting_structure": "a measured one from the Crystallography Open Database"}, "values": {"filled_shells": {"N 2p": {"electrons_per_atom": 2.8, "centre_eV": -4.12, "lower_mark_eV": -7.3, "upper_mark_eV": -0.3}, "H 1s": {"electrons_per_atom": 0.7, "centre_eV": -4.86, "lower_mark_eV": -8.4, "upper_mark_eV": -2.0}, "Zn 3d": {"electrons_per_atom": 10.0, "centre_eV": -3.84, "lower_mark_eV": -5.5, "upper_mark_eV": -2.2}, "C 2p": {"electrons_per_atom": 2.7, "centre_eV": -5.06, "lower_mark_eV": -8.4, "upper_mark_eV": -2.1}, "O 2p": {"electrons_per_atom": 4.8, "centre_eV": -3.02, "lower_mark_eV": -6.9, "upper_mark_eV": -0.4}, "S 3p": {"electrons_per_atom": 1.5, "centre_eV": -6.69, "lower_mark_eV": -10.8, "upper_mark_eV": -4.1}, "Cl 3p": {"electrons_per_atom": 5.0, "centre_eV": -2.99, "lower_mark_eV": -6.4, "upper_mark_eV": -0.8}}, "shares_within_0.3_eV_of_the_valence_band_top_percent": {"O 2p": 44, "N 2p": 17, "C 2p": 15, "Cl 3p": 11, "H 1s": 6, "Zn 3d": 3, "the rest": 2}, "shares_within_0.3_eV_of_the_conduction_band_bottom_percent": {"C 2p": 79, "O 2p": 7, "Cl 3p": 4, "S 3p": 2, "the rest": 6}, "shares_of_the_highest_filled_state_percent": {"Cl 3p": 46, "C 2p": 45, "O 2p": 7, "N 2p": 1, "the rest": 1}, "shares_of_the_lowest_empty_state_percent": {"C 2p": 79, "O 2p": 8, "Cl 3p": 4, "S 3p": 3, "the rest": 6}}, "ground_state": {"method": "r²SCAN+rVV10", "program": "our DFT code", "energy_above_hull_meV_per_atom": 275, "magnetic_order": "none"}, "notes_on_the_results": {"notes": ["What a shell has below the lowest energy that is counted, as in the 2s bands of N, O and F, is left out, so its count can be short. That limit may run through a band here, so the marks and centres of S 3p may depend on it.", "The remaining notes are on the crystal's structure and ground state.", "Its volume ends 6% smaller than in the measured structure from which it began. The calculation leaves out thermal and zero-point expansion."]}, "run_times": {"this_property": ["Our DFT code, r²SCAN+rVV10 single point with density of states (67 atoms, 36 k-points, 336-point k-mesh for the density of states): 3.8 min on 16 vCPUs (AMD EPYC)."]}}